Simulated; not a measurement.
{"material": "Ccce AuSn₄(010) on P6/mmm ScB₂(10-11)", "family": "joints between two conductors", "design": {"substrate": "ScB2", "film": "AuSn4", "fit": 1}, "method": "One abrupt interface between two stoichiometric slabs in vacuum, at 0 K, with the film strained to the substrate. Indices are on the axes of each space group's standard setting. Each crystal was relaxed beforehand in r²SCAN+rVV10 in VASP. The learned potential PET-MAD ranked its faces and endings, and with D3 chose the arrangement, and but for magnetic metals and some other magnets set the film's thinning and inner displacements and each slab's far face, which DFT holds as they are. r²SCAN+rVV10 in our DFT code (PAW, 480 eV, dipole correction) relaxed up to 6 Å on each side of the interface, and the same atoms of each slab alone, for up to three pairs of endings. The values are those of the pair with the highest work of separation less the cost of its two cuts, which is the potential's less what the bare slabs gain in DFT.", "check_against_measurements": {"summary": "The works were compared with published values for 30 pairs. The 6 pairs of solid elements, whose values rest on estimated surface energies, were 0.27 J/m² off (root mean square), but the 24 of a metal on a carbide, nitride or boride, mostly measured as liquid drops and then raised by 28% (the median by which the solid metals' calculated surface energies exceed their liquids' measured surface tensions), were 1.3 J/m² too high on average, and their differences hardly beat predicting none (1.15 against 1.26 J/m²). The work functions of 41 faces, nearly all of elements, were 0.31 eV off, and 0.11 eV too low on average. Works between other compounds, and the distance, are unchecked. About a fifth of the library was added after this comparison: most of its magnets, ordered alloys and semimetals, every crystal of over 24 atoms, and those with Pr, Nd or a noble gas.", "properties": {"work of separation": {"bar": "missed, with an error in a change of 1.18 J/m², against a bar of 0.45 and 1.44 for predicting no change", "least_change_taken_as_resolved": "1.45 J/m²"}, "contact potential": {"bar": "missed, with an error in a change of 0.41 eV, against a bar of 0.30 and 0.82 for predicting no change", "least_change_taken_as_resolved": "0.45 eV"}}}, "warnings": ["Nothing tests how far the two crystals would react in time, or whether this interface could be grown. Other faces, endings or oxygen contents can give very different values."], "caution": "Some of these results are doubtful; see the notes after them.", "substrate": {"formula": "ScB2", "space_group": "P6/mmm", "lattice_lengths_A": [3.143, 3.143, 3.53], "face": "(10-11)", "cells_in_the_ending": 1, "outer_planes_before_relaxing": "B, Sc at 0.4 Å, B at 0.7 Å, B at 2.2 Å", "on_the_relaxed_bare_face": "each element's outermost atom lies at a depth of 0.0 Å for B and 0.1 Å for Sc", "bare_work_function_eV": 3.83}, "film": {"formula": "AuSn4", "space_group": "Ccce", "lattice_lengths_A": [6.533, 11.803, 6.516], "face": "(010)", "cells_in_the_ending": 1, "outer_planes_before_relaxing": "Au, Sn₄ at 1.5 Å (the cut goes through a plane of Au₂, and leaves it partly filled, with Au)", "on_the_relaxed_bare_face": "each element's outermost atom lies at a depth of 0.0 Å for Au and 0.6 Å for Sn", "note": "The lattice lengths are the unstrained crystal's, and the bare levels the strained film's.", "bare_work_function_eV": 4.36}, "fit": "1 cell of AuSn₄(010) on 3 of ScB₂(10-11), with [100] along [1-10-1], in 42.0 Å² and 74 atoms; the film is strained by +2.2% and −3.4% in the plane and +1.2% along its normal", "values": {"work_of_separation_J_per_m2": 1.74, "shortest_distance_across_A": 2.34, "contact_potential_eV": 0.53}, "standard_errors": {}, "definitions": {"work_of_separation_J_per_m2": "The energy to part the interface into two relaxed slabs, with the film still strained.", "shortest_distance_across_A": "The shortest distance between an atom of the substrate and one of the film.", "contact_potential_eV": "The film's work function less the substrate's, on the bare faces that join."}, "search": ["the learned potential PET-MAD, with D3's dispersion, relaxed 32 placings, and has a work of separation of 2.07 J/m² for this one", "ScB₂ ends, before relaxing and in one cell of its face, in B, Sc at 0.4 Å, B at 0.7 Å, B at 2.2 Å", "AuSn₄ ends, before relaxing and in one cell of its face, in Au, Sn₄ at 1.5 Å (the cut goes through a plane of Au₂, and leaves it partly filled, with Au)"], "other_endings": [], "bonding": "shortest distance across 2.34 Å (Sn–B, the film's atom first); contacts within 1.17 times their covalent radii and 0.7 Å of both atoms' shortest: Sn–B 4.8 per nm² at 2.34–2.37 Å, Au–Sc 2.4 per nm² at 2.94 Å, Sn–Sc 7.1 per nm² at 3.01–3.18 Å", "structure": {"cell_A": [[-4.715, -4.457, 0.0], [4.715, -4.457, 0.0], [0.0, 0.0, 36.0]], "symbols": "B Sc B B Sc B B Sc B B Sc B B Sc B B Sc B B Sc B B Sc B B Sc B B Sc B B Sc B B Sc B B Sc B B Sc B B Sc B B Sc B B Sc B B Sc B Au Sn Sn Sn Sn Sn Sn Sn Sn Au Au Sn Sn Sn Sn Sn Sn Sn Sn Au", "substrate_atoms": 54, "positions_from_the_learned_potential_A": [[-1.57, -1.92, 6.52], [0.0, -3.83, 6.62], [0.0, -1.36, 6.98], [0.0, -0.19, 8.45], [-1.57, -2.16, 8.87], [-0.0, -4.12, 9.16], [0.0, -3.03, 10.62], [-0.0, -0.52, 10.97], [-1.57, -2.48, 11.32], [3.14, -5.83, 12.76], [-0.0, -3.33, 13.12], [-0.0, -0.82, 13.47], [-1.57, -4.19, 14.91], [-1.57, -1.67, 15.23], [0.0, -3.64, 15.62], [-0.0, -2.52, 17.05], [-1.57, -4.47, 17.46], [-1.58, -1.97, 17.59], [1.57, -1.92, 6.52], [3.14, -3.83, 6.62], [-1.57, -5.81, 6.98], [-1.57, -4.64, 8.45], [1.57, -2.16, 8.87], [3.14, -4.12, 9.16], [3.14, -3.03, 10.62], [-1.57, -4.97, 10.97], [1.57, -2.48, 11.32], [-3.14, -5.83, 12.76], [3.14, -3.33, 13.12], [-1.57, -5.28, 13.47], [1.57, -4.19, 14.91], [1.57, -1.67, 15.25], [3.13, -3.64, 15.62], [-1.58, -6.97, 17.04], [1.54, -4.49, 17.5], [1.57, -2.0, 17.68], [0.0, -6.38, 6.52], [-3.14, -3.83, 6.62], [1.58, -5.81, 6.98], [1.57, -4.64, 8.45], [0.0, -6.62, 8.87], [-3.14, -4.12, 9.16], [-3.14, -3.03, 10.62], [1.57, -4.97, 10.97], [0.0, -6.94, 11.32], [-0.0, -5.83, 12.76], [-3.14, -3.33, 13.12], [1.57, -5.28, 13.47], [-0.0, -8.64, 14.91], [-0.0, -6.14, 15.24], [-3.14, -3.64, 15.6], [1.58, -6.99, 17.0], [4.69, -4.45, 17.45], [0.01, -6.46, 17.58], [-3.45, -3.56, 29.48], [-0.86, -3.51, 28.95], [3.4, -3.61, 28.94], [1.31, -1.67, 28.95], [1.22, -5.45, 28.96], [-1.9, -3.55, 26.16], [-0.27, -8.02, 26.16], [1.26, -2.04, 26.04], [1.28, -5.07, 26.05], [-1.09, -1.33, 24.51], [-1.09, -5.79, 24.57], [-3.43, -4.98, 22.99], [1.27, -6.42, 22.86], [-0.16, -3.58, 23.1], [2.9, -3.52, 22.83], [-3.28, -5.11, 19.98], [3.15, -5.75, 19.86], [-0.43, -3.84, 20.28], [0.21, -6.73, 19.86], [2.3, -3.2, 20.06]], "relaxed_positions_A": [[-1.57, -1.92, 6.52], [0.0, -3.83, 6.62], [0.0, -1.36, 6.98], [0.0, -0.19, 8.45], [-1.57, -2.16, 8.87], [-0.0, -4.12, 9.16], [0.0, -3.03, 10.62], [-0.0, -0.52, 10.97], [-1.57, -2.48, 11.32], [3.14, -5.83, 12.76], [0.0, -3.33, 13.14], [0.0, -0.82, 13.47], [-1.57, -4.17, 14.92], [-1.56, -1.64, 15.24], [0.0, -3.62, 15.64], [-0.0, -2.48, 17.04], [-1.57, -4.45, 17.5], [-1.57, -1.94, 17.59], [1.57, -1.92, 6.52], [3.14, -3.83, 6.62], [-1.57, -5.81, 6.98], [-1.57, -4.64, 8.45], [1.57, -2.16, 8.87], [3.14, -4.12, 9.16], [3.14, -3.03, 10.62], [-1.57, -4.97, 10.97], [1.57, -2.48, 11.32], [-3.14, -5.83, 12.76], [3.14, -3.33, 13.13], [-1.57, -5.28, 13.48], [1.57, -4.16, 14.92], [1.57, -1.64, 15.26], [3.13, -3.62, 15.64], [-1.58, -6.93, 17.02], [1.54, -4.47, 17.52], [1.57, -1.98, 17.69], [0.0, -6.38, 6.52], [-3.14, -3.83, 6.62], [1.58, -5.81, 6.98], [1.57, -4.64, 8.45], [0.0, -6.62, 8.87], [-3.14, -4.12, 9.16], [-3.14, -3.03, 10.62], [1.57, -4.97, 10.97], [0.0, -6.94, 11.32], [0.0, -5.83, 12.76], [-3.14, -3.32, 13.14], [1.57, -5.28, 13.48], [-0.0, -8.62, 14.92], [-0.0, -6.1, 15.26], [-3.14, -3.63, 15.62], [1.58, -6.94, 17.0], [4.7, -4.42, 17.46], [0.0, -6.42, 17.58], [-3.38, -3.59, 29.58], [-0.79, -3.54, 29.06], [3.47, -3.64, 29.04], [1.38, -1.7, 29.06], [1.29, -5.48, 29.06], [-1.83, -3.58, 26.27], [-0.2, -8.05, 26.26], [1.33, -2.07, 26.15], [1.35, -5.1, 26.15], [-1.02, -1.36, 24.62], [-1.02, -5.82, 24.68], [-3.37, -5.01, 23.08], [1.33, -6.43, 23.02], [-0.06, -3.61, 23.24], [2.97, -3.58, 22.89], [-3.33, -5.14, 20.02], [3.13, -5.76, 19.87], [-0.51, -3.88, 20.45], [0.17, -6.71, 19.9], [2.22, -3.23, 20.09]], "largest_force_eV_per_A": 0.024}, "notes_on_the_results": {"warnings": ["The joined cell has rearranged, moving an atom of Au in AuSn₄ by 1.7 Å, and another search could end elsewhere."]}, "run_times": ["structure search with the learned potential PET-MAD and D3 (74 atoms): 159 s on 16 vCPUs (AMD EPYC).", "r²SCAN+rVV10 relaxation of a slab in our DFT code, 3 runs (20 to 74 atoms): 67 to 188 s each on 16 vCPUs (AMD EPYC).", "r²SCAN+rVV10 single point of a slab in our DFT code, 3 runs (20 to 74 atoms): 33 to 96 s each on 16 vCPUs (AMD EPYC, Intel Xeon)."]}